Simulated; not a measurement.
{"formula": "Sr3Sn2As4", "space_group": "C2/c", "property": "Mössbauer parameters", "of": {"nucleus": "119Sn"}, "method": {"name": "r²SCAN+rVV10", "program": "dft", "known_error": "In our tests its isomer shifts missed 27 measured ones by 0.12 mm/s on average, and its splittings were typically a quarter off, and too large for tin(II)."}, "notes": ["The parameters are for atoms at rest. Velocities are for the γ ray of 23.87 keV. The splitting has the sign of eQVzz, for the excited level's tabulated quadrupole moment Q of −132 mb (Stone, IAEA, INDC(NDS)-0833, 2021).", "The isomer shift is against CaSnO₃ or SnO₂, from the density at the nucleus by a straight line that is fitted to the measured shifts of 27 sites. How well it ranks similar crystals hasn't been tested.", "Spin–orbit coupling is left out, which can move the gradients at and beside Sn. In our tests it moved some heavy elements' by next to nothing, and Bi's in Bi₂Se₃ by over half."], "caution": "The crystal's structure or ground state is in some doubt; see the notes after the results.", "structure": {"cell": {"a": 9.704, "b": 17.387, "c": 7.518, "beta": 121.9}, "sites": [["Sr", "4e", 0, 0.0615, 0.25], ["Sr", "4e", 0, 0.5619, 0.25], ["Sr", "4e", 0, 0.8159, 0.25], ["Sn", "8f", 0.1655, 0.3252, 0.3452], ["As", "8f", 0.2397, 0.0554, 0.7549], ["As", "8f", 0.2459, 0.1914, 0.2528]], "relaxed_in": "r²SCAN+rVV10", "starting_structure": "a guess, made by putting other elements into another crystal's structure, and relaxing or resizing it with learned potentials"}, "values": {"sites": {"Sn": {"isomer_shift_mm_per_s": 1.85, "quadrupole_splitting_mm_per_s": 0.98, "Vzz_1e21_V_per_m2": -11.4, "asymmetry": 0.47, "Vzz_axis": "at 40° to its shortest bond (to As)"}}}, "ground_state": {"method": "r²SCAN+rVV10", "program": "dft", "energy_above_hull_meV_per_atom": 30, "magnetic_order": "none"}, "notes_on_the_results": {"notes": ["By Löwdin's projections, Sn's valence shell holds 1.27 s and 2.33 p electrons, of which the p orbital along the axis of Vzz holds 0.86 electrons, and the two across it 0.74 each on average. These counts move charge from anions to cations, so they compare only between sites with like neighbours, and to about 0.03 electron. In our tests an imbalance of under 0.2 electron followed the gradient poorly. In a few test crystals an s electron was worth about +3.6 mm/s of shift, and a p electron −0.4.", "The remaining notes are on the crystal's structure and ground state.", "The crystal lies 30 meV per atom above another structure of this formula, one from the Materials Project in space group P2_1/c.", "At its size, the gap in r²SCAN+rVV10 is typically 20 to 40% too narrow, by our tests, and can be under half the real one."]}, "run_times": {"this_property": ["r²SCAN+rVV10 single point with electric field gradients (18 atoms, 80 k-points): 23 s on 16 vCPUs (Intel Xeon).", "r²SCAN+rVV10 single point (18 atoms, 80 k-points): 36 s on 16 vCPUs (Intel Xeon).", "Together these used 16 vCPU-minutes."]}}